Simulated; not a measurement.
{"formula": "Ba4PuS6", "space_group": "R-3c", "property": "relaxed structure and formation energy", "method": {"name": "r²SCAN+rVV10", "program": "dft", "known_error": "On compounds of Pa to Cm in our tests, with or without rVV10, it missed over 50 measured formation enthalpies by 0.07 to 0.08 eV per atom and 147 volumes by 2.2% on average."}, "notes": ["A learned potential took the relaxation's first steps, and DFT finished it. No distortion of lower symmetry was looked for, except any that an order of spins or orbitals brings, so the crystal may be unstable against one.", "The values with spin–orbit coupling rest on a further run, with no atom moved and the spins started along c. All the others leave it out. With Pa to Cm we haven't tested the coupling's effect on the formation energy against measurement, and it can differ much between functionals and between programs.", "The hull is built from a list of measured and predicted phases of these elements, in the same method. Most of those were relaxed by a learned potential and then loosely by DFT, which in a few left the potential's cell as it was.", "In our tests the cohesive energies of Th to Cm missed by up to 1 eV per atom.", "The density takes Pu's mass number as 244.", "A label such as Ba1 counts that element's sites, in the structure's order.", "The formation energy is relative to bcc Ba, distorted δ-Pu (not its usual form, antiferromagnetic in r²SCAN+rVV10, unlike the real metal) and orthorhombic S₈.", "Our list of phases has no other structure of this formula, so none was compared.", "A partly filled 5f shell has several states in r²SCAN, and a calculation can end in one that is up to 0.1 eV per atom above the lowest, with another gap and another ranking of the magnetic orders.", "The moments on plutonium are the spins alone, without the orbital moment, which opposes the spin and is usually as large or larger. The real moments on plutonium, and their order, may be quite different, or they may vanish.", "Plutonium has no stable isotope, so this crystal is radioactive.", "r²SCAN+rVV10 can choose the wrong magnetic order, or give one to a crystal that really has none."], "structure": {"cell": {"a": 12.158, "c": 15.184}, "sites": [["Ba", "6a", 0, 0, 0.25], ["Ba", "18e", 0.3716, 0, 0.25], ["Pu", "6b", 0, 0, 0], ["S", "36f", 0.0267, 0.1914, 0.396]], "relaxed_in": "r²SCAN+rVV10", "before_relaxation": {"source": "a guess, made by putting other elements into another crystal's structure, and relaxing or resizing it with learned potentials", "space_group": "R-3c", "cell": {"a": 12.305, "c": 15.244}, "sites": [["Ba", "6a", 0, 0, 0.25], ["Ba", "18e", 0.3711, 0, 0.25], ["Pu", "6b", 0, 0, 0], ["S", "36f", 0.0276, 0.1903, 0.397]]}}, "values": {"formation_energy_eV_per_atom": -2.31, "energy_above_hull_meV_per_atom": 0, "cohesive_energy_eV_per_atom": 5.13, "band_gap_eV": 1.03, "gap_is_direct": false, "least_direct_gap_eV": 1.05, "density_g_per_cm3": 5.05, "volume_Å3_per_atom": 29.45, "magnetic_order": "antiferromagnetic", "kind_of_order_is_decided_in_this_method": true, "net_moment_μB_per_formula_unit": 0.0, "formation_energy_with_spin_orbit_eV_per_atom": -2.324, "band_gap_with_spin_orbit_eV": 1.1, "dimensions_of_bonding": 3, "is_polar": false, "nearest_neighbours_Å": {"Pu–S": 2.69, "Ba–S": 3.11}, "neighbours": {"Ba1": "6 S at 3.11 Å [distorted BaS₆ trigonal prism]", "Ba2": "8 S at 3.25 to 3.40 Å", "Pu": "6 S at 2.69 Å [PuS₆ octahedron]", "S": "1 Pu at 2.69 Å and 5 Ba at 3.11 to 3.40 Å"}, "shortest_distances_of_other_pairs_Å": {"Ba–Pu": 3.8}, "lowest_mixture_of_other_formulas": [{"formula": "BaS", "space_group": "Fm-3m", "share_of_atoms": 0.545, "formation_energy_eV_per_atom": -2.448, "structure_is_from": "the Materials Project"}, {"formula": "BaPuS3", "space_group": "Pnma", "share_of_atoms": 0.455, "formation_energy_eV_per_atom": -2.113, "structure_is_by_analogy": true}], "energy_above_that_mixture_meV_per_atom": -14}, "notes_on_the_results": {"notes": ["Through its 6 S, Ba1 shares faces with 2 Pu, edges with 9 Ba, and corners with 6 Ba (Ba–S–Ba 166°). Through its 8 S, Ba2 shares faces with 4 Ba and 2 Pu, edges with 7 Ba, and corners with 6 Ba and 2 Pu. Through its 6 S, Pu shares faces with 8 Ba, and corners with 6 Ba.", "The relaxed crystal is itself among the listed phases, one built by analogy with a form of Ba₄USe₆.", "The spins lie 7.5 Å or more apart and hardly couple, so they would be paramagnetic at all but the lowest temperatures.", "The band gap is indirect, from Γ to the zone-boundary point k = (0, 0.5, 1). The least direct gap lies at Γ. r²SCAN puts the filled 5f levels of plutonium too high and the empty ones too low, so the real gap may be much wider than r²SCAN's. Here k is in the reciprocal axes of the conventional cell."]}, "run_times": {"relaxation_and_ground_state": ["The learned potential PET-OMat, first guess at the structure, which DFT may not use (22 atoms): 11 s on 4 vCPUs (AMD EPYC).", "r²SCAN+rVV10 single point, 9 runs (spin-polarised): from 44 s (22 atoms, 32 k-points, light settings) to 4.2 min (44 atoms, 16 k-points, light settings) on 16 vCPUs (Intel Xeon), summing to 18 min.", "r²SCAN+rVV10 relaxation (22 atoms, 32 k-points, spin-polarised, 5 steps): 2.4 min on 16 vCPUs (Intel Xeon).", "r²SCAN+rVV10 single point with band energies, 3 runs (22 atoms, spin-polarised): from 99 s (54 k-points, bands at 12 k-points) to 2.0 min (54 k-points, bands at 35 k-points) on 16 vCPUs (Intel Xeon), summing to 5.3 min.", "r²SCAN+rVV10+SOC single point with band energies (22 atoms, 3×3×3 k-mesh, bands at 9 k-points): 8.2 min on 16 vCPUs (Intel Xeon).", "Together these used 9.0 vCPU-hours."]}}